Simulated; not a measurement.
{"formula": "Cu2GeSe3", "space_group": "Cc", "property": "Bader charges", "method": {"name": "r²SCAN, with Bader's analysis of the density", "program": "our DFT code", "known_error": "In our tests on over 100 crystals, our DFT code's and VASP's mean charges of an element differed by 0.01 e in the median, and by about 0.3 e at most, in perchlorates, where our DFT code's match a calculation with all the electrons."}, "notes": ["Sites are numbered by element in the order of the structure's list, and are given only where an element's atoms differ by 0.05 e or more.", "A Bader charge is not an oxidation state: in a salt it's usually smaller, and in an alloy it also counts how the atoms share the space.", "Our own script averages the atoms' charges, and gives any maximum of the density on a bond between two like atoms of a non-metal or metalloid to those atoms.", "The remaining notes are on the crystal's structure and ground state.", "r²SCAN puts Cu's and Ag's filled d levels too high, so such a compound's gap is typically 0.6 to 1.1 eV too narrow, and can close."], "structure": {"cell": {"a": 6.785, "b": 11.821, "c": 6.826, "beta": 109.16}, "sites": [["Cu", "4a", 0, 0.0842, 0], ["Cu", "4a", 0.0121, 0.2522, 0.503], ["Ge", "4a", 0.023, 0.4129, 0.0198], ["Se", "4a", 0.3799, 0.0847, 0.1315], ["Se", "4a", 0.3855, 0.2498, 0.6325], ["Se", "4a", 0.3933, 0.415, 0.1281]], "relaxed_in": "r²SCAN", "starting_structure": "a measured one from the Crystallography Open Database"}, "values": {"mean_charges_e": {"Cu": 0.43, "Ge": 0.92, "Se": -0.59}, "charges_of_unlike_sites_e": {"Se1": -0.55, "Se2": -0.62, "Se3": -0.61}, "mean_basin_volumes_Å3": {"Cu": 15.1, "Ge": 17.0, "Se": 27.4}}, "ground_state": {"method": "r²SCAN", "program": "our DFT code", "energy_above_hull_meV_per_atom": 12, "magnetic_order": "none"}, "run_times": {"this_property": ["Our DFT code, r²SCAN single point with Bader charges (12 atoms, 360 k-points): 65 s on 16 vCPUs (Intel Xeon)."]}}